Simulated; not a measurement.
{"formula": "CuNiSbS3", "space_group": "P2_12_12_1", "property": "point defect", "of": {"defect": "Eu on Sb's site"}, "method": {"name": "r²SCAN supercell at one k-point, searched from several starting structures in PBEsol, corrected for its size, and set against HSE06's band edges", "program": "VASP 6.6.1, with our DFT code for the band edges and the permittivity, and pydefect 0.10.1 for the correction", "known_error": "Levels of a 4f shell weren't checked against measurement, but in r²SCAN Eu's lay 1.1 and 2.9 eV nearer the valence band, in two crystals, than an empirical model of spectra puts them; formation energies were 0.5 eV off for Schottky and Frenkel pairs, nearly all in halides, and a like calculation of neutral oxygen vacancies was 0.8 eV off."}, "notes": ["Charges from +2 to −2 were calculated, in a supercell of 96 atoms whose images lie 12.3 Å apart. There, at one mean-value k-point, away from Γ, VASP relaxed 17 defect structures with PBEsol, and then, with r²SCAN, the best at each charge that the defect held. A relaxation stops, often at its first step in the second functional, once it is predicted to gain under 4 meV more in the first or 8 meV in the second, and that gain is counted. One that runs out of steps may have up to 50 meV left. The size correction (after Kumagai and Oba) uses a static permittivity of 22 to 29 by axis, from our DFT code's perturbation theory with r²SCAN. That functional gives this crystal a direct gap of only 0.50 eV, so the permittivity is a rough one, from a coarse k-mesh that avoids the points of high symmetry.", "Where Eu has a partly filled d or f shell, its levels are less sure, since r²SCAN misplaces such a shell. Spin–orbit coupling is left out, though it is strong in the f shell of Eu.", "Each charge's spin was set by Hund's rule. An electron that might trap itself beside it wasn't sought. Only the nearest neighbours are listed, so longer bonds may be left out.", "The remaining notes are on the crystal's structure and ground state.", "r²SCAN puts Cu's and Ag's filled d levels too high, so such a compound's gap is typically 0.6 to 1.1 eV too narrow, and can close."], "caution": "Some of these results are doubtful; see the notes after them.", "values": {"host_band_gap_eV": 1.42, "stable_charges": [0, -1], "transition_levels": [{"charges": "0/-1", "above_valence_band_eV": 0.81, "below_conduction_band_eV": 0.61}], "formation_energy_with_fermi_level_at_valence_band_top_eV": {"0": 1.0, "-1": 1.82}, "formation_energy_with_fermi_level_in_mid_gap_eV": 1.0, "growth_for_these_energies": {"favours_the_defect": "most", "chemical_potentials_from_elements_at_0_K_eV": {"Eu": -4.65, "Sb": -0.14}, "in_equilibrium_with": ["solid Ni₃S₄ from the Materials Project", "solid Cu₉Sb₄S₁₂ (structure by analogy)", "solid NiS", "solid Eu₂CuS₃ (structure by analogy)"]}, "unpaired_electrons": {"0": 6, "-1": 7}, "capture_of_a_carrier": {"charge_before": -1, "captures": "hole", "zero_phonon_line_eV": 0.81, "relaxation_energy_eV": 0.04, "mean_phonon_energy_meV": null, "huang_rhys_factor": null, "classical_barrier_to_nonradiative_capture_eV": null, "emission_peak_if_radiative_eV": 0.78, "emission_width_at_300_K_eV": 0.1}}, "structure": {"cell": {"a": 4.907, "b": 7.44, "c": 12.326}, "sites": [["Cu", "4a", 0.0201, 0.1209, 0.4366], ["Ni", "4a", 0.0081, 0.6291, 0.7488], ["Sb", "4a", 0.0458, 0.1275, 0.1331], ["S", "4a", 0.2146, 0.1253, 0.9094], ["S", "4a", 0.223, 0.6296, 0.9075], ["S", "4a", 0.2191, 0.3768, 0.7045]], "relaxed_in": "r²SCAN", "starting_structure": "a calculated one from the Materials Project"}, "ground_state": {"method": "r²SCAN", "program": "our DFT code", "energy_above_hull_meV_per_atom": 0, "magnetic_order": "none"}, "notes_on_the_results": {"notes": ["Aligned by the mean electrostatic potential, HSE06's valence-band top lies 0.59 eV below r²SCAN's, and its conduction-band bottom 0.35 eV above r²SCAN's, whose gap is 0.48 eV with the supercell's settings. These values leave out spin–orbit coupling, which narrows the ground state's gap by 0.02 eV. Unless it is said below, a deep level stays put while those edges move, so its depth changes by that edge's shift.", "At a charge of 0, with six unpaired electrons and 90% of the atoms' spin on one Eu, it has 4 S at 2.82 to 2.90 Å and 2 Ni at 3.05 to 3.12 Å, where Sb had 4 S at 2.51 to 2.88 Å and 2 Ni at 3.18 to 3.30 Å, and lies 0.4 Å off the site. At a charge of −1, with seven unpaired electrons and 95% of the atoms' spin on one Eu, it has 4 S at 2.80 to 2.89 Å and 2 Ni at 3.06 to 3.15 Å, where Sb had 4 S at 2.51 to 2.88 Å and 2 Ni at 3.18 to 3.30 Å, and lies 0.4 Å off the site.", "At a charge of −1 the defect can capture a hole from the valence-band top, which frees 0.81 eV. The atoms then move, by 1.0 amu^½ Å in mass-weighted distance, and give 0.04 eV to phonons, so the emission peaks at 0.78 eV. Of that relaxation, 0.02 eV is the correction for the cell's size, mostly for the ions' polarisation beyond it. The motion and its forces are only those within the cell. They relax too little within the cell for the phonons' energy to be told from noise, but by a classical estimate the band is 0.10 eV wide at half its height at 300 K. As it came, that energy is 24 meV, for a Huang–Rhys factor of 1.5, which is only for information. The two states' parabolas cross 4.3 eV up, which is the classical barrier to capture without light. Any error in HSE06's gap passes into these energies. This isn't the light of a transition within Eu's own d or f shells, which wasn't calculated. With so little relaxation the barrier can't be told from noise either. In our tests in GaN, this method's emission peaks were 0.15 to 0.9 eV too low."]}, "run_times": {"this_property": ["Our DFT code, r²SCAN single point (24 atoms, 24 k-points): 29 s on 4 vCPUs (AMD EPYC).", "Our DFT code, HSE06 single point with band energies (24 atoms, 54 k-points, bands at 5 k-points): 7.3 min on 32 vCPUs (AMD EPYC).", "Our DFT code, r²SCAN single point with band energies (24 atoms, 48 k-points, bands at 4 k-points): 46 s on 4 vCPUs (AMD EPYC).", "Our DFT code, r²SCAN DFPT permittivity and Born charges with their ground state (24 atoms, 30 k-points): 20 min on 16 vCPUs (AMD EPYC).", "Our DFT code, r²SCAN DFPT Γ-point phonons with their ground state (24 atoms, 30 k-points): 3.2 h on 16 vCPUs (AMD EPYC).", "pydefect, finite-size charge corrections, 18 runs: 2 to 3 s each on 4 vCPUs (AMD EPYC), summing to 44 s.", "Its runs, timed or not, include those on the perfect crystal, and any on an element, but not those behind its hull of competing phases."]}}